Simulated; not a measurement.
{"formula": "MgPo(BO3)2", "space_group": "R-3", "property": "refractive index and optical absorption", "method": {"name": "r²SCAN by independent particles, moved to HSE06's gap, without excitons, local fields, phonons or spin–orbit coupling", "program": "dft", "known_error": "In our tests on 54 crystals with direct gaps over 1.2 eV, it missed the refractive index measured below the gap by 3% on average, while Abbe numbers were about a quarter too high, and absorption near the edge was often only half the measured."}, "notes": ["Local fields, which are strong in a molecule or a molecular ion, would lower the index most along its bonds, and can halve the birefringence.", "The onsets share the error of HSE06's gap. We have no test against measurement on compounds of Po or At, and in our tests on 56 of Tl, Pb or Bi, HSE06 without spin–orbit coupling missed the measured gap by 0.5 eV on average, and was usually too wide.", "Coordinates of k are in the reciprocal axes of the conventional cell.", "The remaining notes are on the crystal's structure and ground state.", "Nearly all the compounds of Po from which the hull is built are copies of like elements' compounds, so a missing competing phase is likelier than usual.", "Without spin–orbit coupling, the gap in r²SCAN of a compound of Pb, Bi or Po can be far wider than the real one, as it is in PbTe and Bi₂Te₃.", "With spin–orbit coupling a gap in r²SCAN is usually too narrow, so it needn't be nearer the real one than the gap without."], "caution": "Some of these results are doubtful; see the notes after them.", "structure": {"cell": {"a": 4.854, "c": 15.577}, "sites": [["Mg", "3a", 0, 0, 0], ["B", "6c", 0, 0, 0.2538], ["Po", "3b", 0, 0, 0.5], ["O", "18f", 0.0209, 0.2936, 0.7471]], "relaxed_in": "r²SCAN", "starting_structure": "a guess, made by putting other elements into another crystal's structure, with its cell estimated from like compounds, by learned potentials and a fit to DFT's volumes"}, "values": {"refractive_index_at_long_wavelengths": 2.0, "electronic_permittivity": 4.01, "refractive_index_at_589_nm": 2.05, "refractive_index_at_589_nm_by_polarisation": {"across c": 2.09, "along c": 1.98}, "birefringence_at_long_wavelengths": 0.103, "birefringence_at_589_nm": 0.115, "abbe_number": 28, "onset_of_direct_absorption_at_1_per_μm_eV": 5.33, "onset_above_band_gap_eV": 0.21, "onset_of_direct_absorption_at_10_per_μm_eV": 5.33, "direct_absorption_at_589_nm_per_μm": 0, "efficiency_of_an_ideal_solar_cell_0.5_μm_thick_by_direct_absorption_percent": 0.0}, "ground_state": {"method": "r²SCAN", "program": "dft", "energy_above_hull_meV_per_atom": 4, "magnetic_order": "none"}, "notes_on_the_results": {"notes": ["Every transition is moved up by 0.81 eV, which makes the least direct gap 5.33 eV, as in HSE06. The band gap in HSE06 is 5.12 eV, and without phonons nothing is absorbed between the two.", "The transition across r²SCAN's least direct gap, at a point near k = (0.15, 0.25, 1.08), is allowed: its Kane energy 2|p|²/m is 1.26 eV, as a mean over polarisations (1.8 across c and 0.16 along c).", "Up to 12 eV, the mean ε₂, smoothed by 0.1 eV, has peaks of 6.1 at 5.7 eV, 5.5 at 6.6 eV, 6.8 at 7.3 eV and 2.7 at 10.3 eV.", "Spin–orbit coupling, which is left out, narrows the least direct gap by 1.36 eV, and may move the onsets by as much."]}, "run_times": {"this_property": ["HSE06 single point with band energies (10 atoms, 4×4×4 k-mesh, bands at 2 k-points): 10 s on 16 vCPUs (AMD EPYC).", "r²SCAN single point with independent-particle optics, 2 runs (10 atoms, 196 k-points): 16 s (1 k-point for the optics, 18 empty bands) and 5.2 min (26 empty bands, k·p interpolation between the k-points) on 4 vCPUs (Intel Xeon).", "Together these used 25 vCPU-minutes."]}}